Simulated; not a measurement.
{"formula": "Tl2SrBe2F8", "space_group": "C2", "property": "band gap", "method": {"name": "HSE06, without phonons or spin–orbit coupling, but for the values that name the coupling", "program": "dft", "known_error": "In our tests on ten halides of Tl or Pb, HSE06 without spin–orbit coupling missed the measured gap by 0.3 eV on average, either way."}, "notes": ["HSE06's band edges were sought on its k-mesh, at points where the ground state's bands lie at or near their edges, and where its own levels pointed to a narrower gap. So a place that symmetry doesn't fix is usually taken from those bands, and is only rough.", "The change that spin–orbit coupling makes to the gap is from HSE06 made self-consistent with it.", "In our tests on five halides of Tl or Pb, HSE06's gap with the coupling was 0.4 to 1.0 eV narrower than the measured one.", "Coordinates of k are in the reciprocal axes of the conventional cell."], "values": {"band_gap_eV": 5.77, "gap_type": "indirect", "valence_top_at": "near k = (0.67, 0, 0.07)", "conduction_bottom_at": "near k = (0, 0.68, 0)", "least_direct_gap_eV": 6.01, "least_direct_gap_at": "near k = (1, 0.25, 0)", "band_gap_with_spin_orbit_eV": 5.46, "least_direct_gap_with_spin_orbit_eV": 5.64}, "structure": {"cell": {"a": 9.433, "b": 5.433, "c": 7.853, "beta": 113.12}, "sites": [["Tl", "4c", 0.2051, 0, 0.615], ["Sr", "2a", 0, 0.0402, 0], ["Be", "4c", 0.1041, 0.4926, 0.8141], ["F", "4c", 0.0042, 0.2722, 0.2788], ["F", "4c", 0.0124, 0.7351, 0.7695], ["F", "4c", 0.1699, 0.4359, 0.0247], ["F", "4c", 0.2377, 0.4965, 0.7471]], "relaxed_in": "r²SCAN+rVV10", "starting_structure": "a guess, made by putting other elements into another crystal's structure, and relaxing or resizing it with learned potentials"}, "ground_state": {"method": "r²SCAN+rVV10", "program": "dft", "energy_above_hull_meV_per_atom": 0, "band_gap_eV": 5.13, "band_gap_with_spin_orbit_eV": 4.79, "magnetic_order": "none"}, "run_times": {"this_property": ["HSE06 single point with band energies, 2 runs (13 atoms): 10 s (18 k-points, bands at 2 k-points) and 16 s (30 k-points, bands at 9 k-points) on 16 vCPUs (AMD EPYC).", "HSE06+SOC single point with band energies (13 atoms, 18 k-points, bands at 2 k-points): 48 s on 16 vCPUs (AMD EPYC).", "Together these used 20 vCPU-minutes."]}}